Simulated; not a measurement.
{"formula": "SmBO3", "space_group": "P-1", "property": "quasiparticle band gap", "method": {"name": "G₀W₀ from r²SCAN, without phonons or spin–orbit coupling", "program": "our DFT code", "known_error": "In our tests on five crystals with 4f electrons in the core, to which it gave 4 to 7 eV, G₀W₀ from r²SCAN lay 0.4 to 2.2 eV above the measured gap, mostly an edge of absorption, which real 4f levels can lower."}, "notes": ["The 4f electrons of Sm are held in the core, so this is the gap between the other bands, and any 4f level inside it is missed. There is no harder PAW file with that core, so every run has the usual one for Sm.", "Excitons absorb light below this gap: by some tens of meV in a covalent semiconductor, by up to several tenths of an eV in an oxide, and by 1 to 4 eV where molecular ions or separate groups, such as NO₂⁻ or VO₄³⁻, hold them.", "Our DFT code gives the quasiparticle levels, and our own scripts extrapolate them in plane waves and k-points and interpolate them onto a denser mesh of k-points.", "Coordinates of k are in the reciprocal axes of the conventional cell.", "The remaining notes are on the crystal's structure and ground state.", "A measured crystal that otherwise matches it is reported with a distortion to a lower symmetry, which the calculated one lacks.", "A real form can lie above another if it is made at high pressure or temperature. DFT can also misrank two forms, as r²SCAN puts rutile above anatase, and hcp Co above bcc.", "Sm is calculated as trivalent, with its 4f electrons held in the core, so their moment and levels are left out. Its PAW file is pslibrary's, regenerated with an added f projector that was set by agreement with VASP.", "Sm's empty 4f level may really lie below the conduction band, and narrow the gap."], "caution": "Some of these results are doubtful; see the notes after them.", "structure": {"cell": {"a": 6.234, "b": 6.487, "c": 6.492, "alpha": 93.09, "beta": 107.9, "gamma": 107.44}, "sites": [["Sm", "2i", 0.0589, 0.3455, 0.271], ["Sm", "2i", 0.4377, 0.2178, 0.8133], ["B", "2i", 0.0228, 0.7861, 0.2405], ["B", "2i", 0.4906, 0.2712, 0.2763], ["O", "2i", 0.0305, 0.0262, 0.7706], ["O", "2i", 0.0892, 0.3636, 0.6464], ["O", "2i", 0.1499, 0.7169, 0.1281], ["O", "2i", 0.3752, 0.3845, 0.1279], ["O", "2i", 0.3781, 0.8343, 0.7971], ["O", "2i", 0.4541, 0.2662, 0.4708]], "relaxed_in": "r²SCAN", "starting_structure": "a calculated one from the Materials Project"}, "values": {"band_gap_eV": 8.03, "gap_type": "direct, or nearly so", "valence_top_at": "Γ", "conduction_bottom_at": "Γ", "least_direct_gap_eV": 8.03, "numerical_error_eV": 0.1, "quasiparticle_weight_at_valence_top": 0.79, "quasiparticle_weight_at_conduction_bottom": 0.85, "gap_between_the_same_states_in_r²SCAN_eV": 5.99, "gap_between_the_same_states_with_bare_exchange_eV": 15.7}, "ground_state": {"method": "r²SCAN", "program": "our DFT code", "energy_above_hull_meV_per_atom": 10, "band_gap_eV": 5.81, "magnetic_order_without_4f_moments": "none"}, "notes_on_the_results": {"notes": ["Other k-points, in another valley or along a flat band, lie so near an edge in energy that whether the gap is direct is too close to tell. Taken at face value, the valence band is 0.05 eV lower at a point near k = (0.11, 0.14, 0.14) than at Γ.", "In r²SCAN the conduction-band bottom lies elsewhere, at a point near k = (−0.37, 0.07, 0.53). G₀W₀ puts the band there 0.15 eV above its own bottom.", "On 32 k-points, with the screening and the empty bands cut off at 100 eV, G₀W₀'s gap is an unconverged 7.45 eV. Extrapolating the mesh, from 12 and 32 points, changes that by −0.01 eV. Extrapolating the basis, by runs with harder PAW files and cutoffs of up to 260 eV on a coarser mesh, and by a remainder that is fitted to higher cutoffs in small cells, changes it by +0.59 eV. The numerical error is about ±0.10 eV, mostly from the basis.", "Leaving out phonons usually makes so wide a gap wider than the real one, but G₀W₀ itself can fall short here, and the two errors then partly cancel: against measured gaps with the phonons' narrowing removed, G₀W₀ from r²SCAN was 0.3 eV too narrow in MgO and 0.9 in LiF.", "The remaining notes are on the crystal's structure and ground state.", "The crystal lies 10 meV per atom above another structure of this formula, one built by analogy with a form of GdBO₃, in space group C2/c."]}, "run_times": {"this_property": ["Our DFT code, G₀W₀@r²SCAN quasiparticle energies with their ground state, 4 runs (20 atoms): from 23 s (4 k-points, 598 bands, 100 eV screening cutoff) to 96 s (4 k-points, 1,196 bands, 165 eV screening cutoff) on 4 vCPUs (Intel Xeon), summing to 3.8 min.", "Our DFT code, G₀W₀@r²SCAN quasiparticle energies with their ground state, 2 runs (20 atoms): 56 s (4 k-points, 2,303 bands, 260 eV screening cutoff) and 61 s (32 k-points, 598 bands, 100 eV screening cutoff) on 16 vCPUs.", "Our DFT code, r²SCAN single point with band energies (20 atoms, 48 k-points, bands at 17 k-points): 10 s on 16 vCPUs (Intel Xeon).", "Together these used 49 vCPU-minutes."]}}